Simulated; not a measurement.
{"formula": "C10H2I2O2S2", "space_group": "P2_1/c", "property": "relaxed structure and formation energy", "method": {"name": "r²SCAN+rVV10", "program": "dft", "known_error": "On molecular and organic crystals with hydrogen in our tests, none with a Hubbard U, it put 14 formation energies 0.1 eV per atom below their measured enthalpies, and made volumes 5% too small, on average. Its competing phases and elements may have used any of our builds. Put on one zero, their energies agreed within 0.13 meV per atom in nine of ten, but about one magnetic run in fifty ended in another state."}, "notes": ["DFT took every step of the relaxation. No distortion of lower symmetry was looked for, except any that an order of spins or orbitals brings, so the crystal may be unstable against one.", "The values with spin–orbit coupling rest on a further run, with no atom moved. All the others leave it out.", "The hull is built from a list of measured and predicted phases of these elements, in the same method. Most of those were relaxed by a learned potential and then loosely by DFT, which in a few left the potential's cell as it was.", "The cohesive energy is relative to free atoms, and not to free molecules.", "An organic compound can lie far above the hull and still keep, since its bonds change only over high barriers.", "The groups are judged by their atoms' distances, and leave out bonds to metals.", "A label such as C1 counts that element's sites, in the structure's order.", "The formation energy is relative to graphite, H₂ molecules, O₂ molecules, orthorhombic S₈ and solid I₂.", "Our list of phases has no other structure of this formula, so none was compared."], "caution": "Some of these results are doubtful; see the notes after them.", "structure": {"cell": {"a": 4.109, "b": 6.634, "c": 21.345, "beta": 99.88}, "sites": [["C", "4e", 0.0635, 0.1608, 0.1267], ["C", "4e", 0.0704, 0.6839, 0.9703], ["C", "4e", 0.1131, 0.6442, 0.4339], ["C", "4e", 0.1376, 0.0409, 0.563], ["C", "4e", 0.2311, 0.6481, 0.0368], ["H", "4e", 0.2701, 0.5171, 0.4503], ["O", "4e", 0.4301, 0.7339, 0.5665], ["S", "4e", 0.2783, 0.1166, 0.6396], ["I", "4e", 0.0644, 0.5457, 0.6991]], "relaxed_in": "r²SCAN+rVV10", "before_relaxation": {"source": "a measured one from the Crystallography Open Database", "space_group": "P2_1/c", "cell": {"a": 4.168, "b": 6.676, "c": 21.58, "beta": 100.97}, "sites": [["C", "4e", 0.0581, 0.168, 0.1273], ["C", "4e", 0.0752, 0.6819, 0.9695], ["C", "4e", 0.1196, 0.6476, 0.4332], ["C", "4e", 0.1349, 0.0405, 0.5636], ["C", "4e", 0.2335, 0.6471, 0.0365], ["H", "4e", 0.2522, 0.5355, 0.4482], ["O", "4e", 0.4271, 0.7369, 0.5661], ["S", "4e", 0.275, 0.1123, 0.6397], ["I", "4e", 0.0631, 0.534, 0.7002]]}}, "values": {"formation_energy_eV_per_atom": 0.029, "energy_above_hull_meV_per_atom": 322, "cohesive_energy_eV_per_atom": 5.33, "band_gap_eV": 1.07, "gap_is_direct": true, "least_direct_gap_eV": 1.07, "density_g_per_cm3": 2.74, "volume_Å3_per_atom": 15.92, "magnetic_order": "none", "formation_energy_with_spin_orbit_eV_per_atom": 0.03, "band_gap_with_spin_orbit_eV": 1.04, "least_direct_gap_with_spin_orbit_eV": 1.05, "covalent_groups_of_non_metals_per_formula_unit": {"C10H2I2O2S2": 1}, "dimensions_of_bonding": 0, "is_polar": false, "nearest_neighbours_Å": {"C–H": 1.08, "C–O": 1.23, "C–C": 1.38, "C–S": 1.71, "C–I": 2.06}, "neighbours": {"C1": "1 C at 1.38 Å, 1 S at 1.72 Å (C–C–S 113°) and 1 I at 2.06 Å", "C2": "3 C (1 at 1.39, 1 at 1.41 and 1 at 1.48 Å)", "C3": "1 H at 1.08 Å and 2 C at 1.38 and 1.41 Å (C–C–C 111°)", "C4": "2 C at 1.39 and 1.45 Å (125° apart) and 1 S at 1.71 Å", "C5": "1 O at 1.23 Å and 2 C at 1.45 and 1.48 Å", "H": "1 C at 1.08 Å", "O": "1 C at 1.23 Å", "S": "2 C at 1.71 and 1.72 Å (91° apart)", "I": "1 C at 2.06 Å"}, "lowest_mixture_of_other_formulas": [{"formula": "C", "share_of_atoms": 0.528}, {"formula": "H2O", "space_group": "R-3", "share_of_atoms": 0.167, "formation_energy_eV_per_atom": -1.067, "structure_is_from": "the Materials Project"}, {"formula": "I2", "share_of_atoms": 0.111}, {"formula": "S", "share_of_atoms": 0.111}, {"formula": "CO2", "space_group": "Pa-3", "share_of_atoms": 0.083, "formation_energy_eV_per_atom": -1.384, "structure_is_from": "the Materials Project"}], "energy_above_that_mixture_meV_per_atom": 322}, "measured": ["Measured at 93 K: a = 4.168 Å, b = 6.676 Å, c = 21.580 Å and β = 100.97° (Mamada et al., ACS applied materials & interfaces, 2010; COD 4510953). The relaxed volume is 2.8% smaller. In the measured cell, the relaxed fractional coordinates put every atom but H within 0.09 Å of its measured place, and every H within 0.15 Å. A measured place of H is often rough, above all where it was found with X-rays, which hardly see H and put it too near the atom that it is bonded to.", "Measured: volume 16.37 Å³/atom (93 K, diffraction)."], "notes_on_the_results": {"notes": ["The strongest bonds, judged by their lengths, form separate C₁₀H₂O₂S₂I₂ groups, and the shortest contact between those is H–O at 2.14 Å. Between atoms other than H it is C–O at 3.13 Å.", "Started from a learned potential's guess instead, DFT ends with 32 of the 36 atoms over 0.15 Å from the places that are given, by up to 0.74 Å for I, in a cell that is strained by up to 19%. That is 45 meV higher for all 36 atoms together, though on another k-mesh.", "No moments survive from a start with parallel spins.", "The band gap is direct, at a point near k = (0, 0.17, 0). The valence bands are as high at Γ, to within 0.01 eV. The conduction bands are as low at a point near k = (0, 0.33, 0), to within 0.01 eV. Here k is in the reciprocal axes of the conventional cell.", "In our tests on crystals of molecules, so narrow a gap in r²SCAN+rVV10 was typically 25 to 40% narrower than HSE06's, which may itself be too narrow."]}, "run_times": {"relaxation_and_ground_state": ["The learned potential PET-MAD, first guess at the structure, which DFT may not use (36 atoms): 42 s on 4 vCPUs (AMD EPYC).", "r²SCAN+rVV10 single point, 2 runs (36 atoms, spin-polarised): 8 s (18 k-points) and 9 s (16 k-points) on 16 vCPUs (AMD EPYC).", "r²SCAN+rVV10 single point (36 atoms, 15 k-points): 13 s on 4 vCPUs (AMD EPYC).", "r²SCAN+rVV10 relaxation, 7 runs (36 atoms): from 5 s (16 k-points, 2 steps) to 31 s (80 k-points, 2 steps) on 16 vCPUs, summing to 1.7 min.", "r²SCAN+rVV10 single point with band energies, 2 runs (36 atoms, 18 k-points): 21 s (bands at 14 k-points) and 30 s (bands at 54 k-points) on 16 vCPUs (Intel Xeon).", "r²SCAN+rVV10+SOC single point with band energies (36 atoms, 15 k-points, bands at 14 k-points): 51 s on 16 vCPUs (Intel Xeon).", "Together these used 63 vCPU-minutes."]}}